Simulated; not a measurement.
{"formula": "In3VO6", "space_group": "R-3", "property": "Bader charges", "method": {"name": "r²SCAN+U (U = 1 eV on V), with Bader's analysis of the density", "program": "our DFT code", "known_error": "In our tests on over 100 crystals, our DFT code's and VASP's mean charges of an element differed by 0.01 e in the median, and by about 0.3 e at most, in perchlorates, where our DFT code's match a calculation with all the electrons."}, "notes": ["A Bader charge is not an oxidation state: in a salt it's usually smaller, and in an alloy it also counts how the atoms share the space.", "Our own script averages the atoms' charges, and gives any maximum of the density on a bond between two like atoms of a non-metal or metalloid to those atoms.", "The remaining notes are on the crystal's structure and ground state.", "In our tests on oxides, the gap in r²SCAN with a U missed measured ones by 0.5 eV on average, and was about as often too wide as too narrow.", "r²SCAN+U can choose the wrong magnetic order, or give one to a crystal that really has none."], "caution": "The crystal's structure or ground state is in some doubt; see the notes after the results.", "values": {"mean_charges_e": {"In": 1.96, "V": 1.97, "O": -1.31}, "mean_basin_volumes_Å3": {"In": 12.3, "V": 7.9, "O": 13.2}}, "structure": {"cell": {"a": 9.014, "c": 10.574}, "sites": [["In", "18f", 0.0422, 0.2676, 0.2061], ["V", "3a", 0, 0, 0], ["V", "3b", 0, 0, 0.5], ["O", "18f", 0.0245, 0.2061, 0.4023], ["O", "18f", 0.0261, 0.1859, 0.8807]], "relaxed_in": "r²SCAN+U (U = 1 eV on V)", "starting_structure": "a calculated one from the Alexandria database"}, "ground_state": {"method": "r²SCAN+U", "program": "our DFT code", "energy_above_hull_meV_per_atom": 31, "magnetic_order": "ferromagnetic", "kind_of_order_is_decided_in_this_method": false}, "notes_on_the_results": {"notes": ["The remaining notes are on the crystal's structure and ground state.", "The magnetic order is undecided, since the lowest states are too close to rank with confidence.", "The gap depends on the order: in r²SCAN+U and on the same k-points, another state, with a net moment of 1.0 μB per formula unit, has a gap that is 0.13 eV wider."]}, "run_times": {"this_property": ["Our DFT code, r²SCAN+U single point with Bader charges (20 atoms, 160 k-points, spin-polarised): 18 s on 16 vCPUs (AMD EPYC)."]}}